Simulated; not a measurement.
{"formula": "PdGeTe4", "space_group": "Cmc2_1", "property": "orbital make-up of the electronic states", "method": {"name": "r²SCAN+rVV10, with Löwdin's projections of the states", "program": "our DFT code", "known_error": "In our tests on 61 crystals, our DFT code and VASP agreed within 0.05 eV on a centre and 1 point on a share nine times in ten, but another choice of orbitals often changes a share by 10 to 60% of itself, and typically moves a centre by 0.1 eV, or by 0.3 for an early metal's d and 0.7 for a metal's p."}, "notes": ["Our DFT code projects the states on free atoms' orbitals, made orthogonal by Löwdin's method, and our own script averages over energy, so counts and shares are approximate.", "A shell's centre is the mean energy of the middle 80% of its filled states, over all its element's atoms, and its marks are the means around their 10% and 90% points. Its count includes its share of the bonds, so a formally empty shell has one too.", "Energies are from the Fermi level, and states are counted down to −12 eV, or −17 for Ge 4s, Ge 4p, Te 5s and Te 5p. A shell may have gaps between its marks, so its centre is a mean and needn't be a level. Weight in a distant band can pull a mark far out, and the centre too.", "Densities of states are of both spins, and are converged to about 5%, except beside narrow peaks and in dips. Those at the Fermi level are averaged over about 0.1 eV, so beside a steep edge they take in its tail.", "The rest of the states lies in shells that aren't named, such as most elements' outer s, or in no orbital, as between the atoms. Most metals' empty p shells aren't projected on, so their neighbours' counts and shares take in part of that weight.", "These states are calculated without spin–orbit coupling, which would split Te 5p."], "caution": "The crystal's structure or ground state is in some doubt; see the notes after the results.", "values": {"filled_shells": {"Pd 4d": {"electrons_per_atom": 9.1, "centre_eV": -4.1, "lower_mark_eV": -5.5, "upper_mark_eV": -2.5}, "Ge 4s": {"electrons_per_atom": 1.6, "centre_eV": -9.0, "lower_mark_eV": -13.2, "upper_mark_eV": -3.3}, "Ge 4p": {"electrons_per_atom": 2.4, "centre_eV": null, "lower_mark_eV": null, "upper_mark_eV": -1.9}, "Te 5s": {"electrons_per_atom": 1.9, "centre_eV": -11.89, "lower_mark_eV": -13.5, "upper_mark_eV": -6.8}, "Te 5p": {"electrons_per_atom": 4.1, "centre_eV": -3.6, "lower_mark_eV": -6.7, "upper_mark_eV": -1.2}}, "states_at_the_fermi_level_per_eV_per_atom": 0.33, "mean_states_per_eV_per_atom_in_ranges_from_the_fermi_level": {"−1.5 to 0 eV": 0.32, "−0.3 to 0 eV": 0.14, "0 to 0.3 eV": 0.7, "0 to 1.5 eV": 0.55}, "shares_at_the_fermi_level_percent": {"Te 5p": 68, "Pd 4d": 14, "Ge 4s": 7, "Ge 4p": 4, "Te 5s": 4, "the rest": 4}, "states_at_the_fermi_level_per_eV_per_atom_of_its_element": {"Pd 4d": 0.27, "Ge 4s": 0.13, "Ge 4p": 0.078, "Te 5s": 0.018, "Te 5p": 0.33}}, "structure": {"cell": {"a": 4.075, "b": 15.703, "c": 10.654}, "sites": [["Pd", "4a", 0, 0.1884, 0], ["Ge", "4a", 0, 0.2626, 0.2005], ["Te", "4a", 0, 0.13, 0.7548], ["Te", "4a", 0, 0.1996, 0.435], ["Te", "4a", 0, 0.4191, 0.5653], ["Te", "4a", 0, 0.4381, 0.8224]], "relaxed_in": "r²SCAN+rVV10", "starting_structure": "a calculated one from the Open Quantum Materials Database"}, "ground_state": {"method": "r²SCAN+rVV10", "program": "our DFT code", "energy_above_hull_meV_per_atom": 47, "magnetic_order": "none"}, "notes_on_the_results": {"notes": ["Part of Ge 4p lies far down, among the s bands, which pull its lower mark down to −11.2 eV, and can pull its centre too, which comes out at −4.66 eV, so neither is given as a value.", "Within 1.5 eV of the Fermi level the density of states, per eV and atom and averaged over about 0.1 eV, is highest (0.74) at +0.70 eV. It stays above half of that from +0.03 to +1.08 eV. Within 1.5 eV of the Fermi level it is lowest (0.12) at −0.20 eV.", "The remaining notes are on the crystal's structure and ground state.", "Another structure of this formula, one from Alexandria in space group P2/m, lies 24 meV per atom below the crystal."]}, "run_times": {"this_property": ["Our DFT code, r²SCAN+rVV10 single point with density of states (12 atoms, 324 k-points, 2,023-point k-mesh for the density of states): 3.8 min on 16 vCPUs (Intel Xeon)."]}}